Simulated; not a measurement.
{"formula": "Ba4GaBi4", "space_group": "P4_2/nmc", "property": "relaxed structure and formation energy", "method": {"name": "r²SCAN+rVV10", "program": "our DFT code"}, "notes": ["A learned potential took the relaxation's first steps, and DFT finished it. No distortion of lower symmetry was looked for, except any that an order of spins or orbitals brings, so the crystal may be unstable against one.", "The hull is built from a list of measured and predicted phases of these elements, in the same method. Most of those were relaxed by a learned potential and then loosely by DFT, which in a few left the potential's cell as it was.", "Without spin–orbit coupling, which lowers free atoms of Tl, Pb, Bi and Po, the cohesive energy is too high.", "The states at the Fermi level are averaged over about 0.1 eV.", "The formation energy is relative to bcc Ba, α-Ga and rhombohedral Bi.", "Our list of phases has no other structure of this formula, so none was compared."], "structure": {"origin_choice": 2, "cell": {"a": 10.095, "c": 7.262}, "sites": [["Ba", "8g", 0.25, 0.0117, 0.5474], ["Ga", "2a", 0.75, 0.25, 0.75], ["Bi", "8g", 0.25, 0.5158, 0.0424]], "relaxed_in": "r²SCAN+rVV10", "before_relaxation": {"source": "a calculated one from the Alexandria database", "space_group": "P4_2/nmc", "origin_choice": 2, "cell": {"a": 10.229, "c": 7.352}, "sites": [["Ba", "8g", 0.25, 0.0109, 0.5461], ["Ga", "2a", 0.75, 0.25, 0.75], ["Bi", "8g", 0.25, 0.5151, 0.041]]}}, "values": {"formation_energy_eV_per_atom": -0.974, "energy_above_hull_meV_per_atom": 39, "cohesive_energy_eV_per_atom": 3.43, "band_gap_eV": 0.0, "states_at_fermi_level_per_eV_per_atom": 0.52, "unenhanced_sommerfeld_coefficient_mJ_per_K2_per_mol_of_atoms": 1.23, "density_g_per_cm3": 6.53, "volume_Å3_per_atom": 41.11, "magnetic_order": "none", "formation_energy_with_spin_orbit_eV_per_atom": -1.0, "band_gap_with_spin_orbit_eV": 0.0, "states_at_fermi_level_with_spin_orbit_per_eV_per_atom": 0.38, "dimensions_of_bonding": 3, "is_polar": false, "nearest_neighbours_Å": {"Ga–Bi": 2.8, "Ba–Ga": 3.41}, "neighbours": {"Ba": "1 Ga at 3.41 Å and 6 Bi (4 at 3.60, 1 at 3.61 and 1 at 3.68 Å)", "Ga": "4 Bi at 2.80 Å and 4 Ba at 3.41 Å", "Bi": "1 Ga at 2.80 Å and 6 Ba (4 at 3.60, 1 at 3.61 and 1 at 3.68 Å)"}, "lowest_mixture_of_other_formulas": [{"formula": "Ba3GaBi3", "space_group": "Cmce", "share_of_atoms": 0.778, "formation_energy_eV_per_atom": -0.986, "structure_is_by_analogy": true}, {"formula": "Ba11Bi10", "space_group": "Immm", "share_of_atoms": 0.179, "formation_energy_eV_per_atom": -1.142, "structure_is_by_analogy": true}, {"formula": "Ba2Bi3", "space_group": "Immm", "share_of_atoms": 0.043, "formation_energy_eV_per_atom": -0.952, "structure_is_from": "the Materials Project"}], "energy_above_that_mixture_meV_per_atom": 39}, "notes_on_the_results": {"notes": ["The values with spin–orbit coupling rest on a further run, with no atom moved. All the others leave it out. In our tests on six compounds, our DFT code and VASP differed by 0.01 eV per atom on average in the coupling's effect on the formation energy. The coupling's change in the states at the Fermi level is only rough, above all near a band's edge, since its tetrahedra aren't corrected for the bands' curvature.", "No lower state came from starting with parallel or opposed spins."], "on_the_method": {"known_error": "On compounds with a large volume per atom in our tests, it missed measured formation enthalpies by 0.06 eV per atom and volumes by 1.7% on average. Its competing phases and elements may have used any of our builds. Put on one zero, their energies agreed within 0.13 meV per atom in nine of ten, but about one magnetic run in fifty ended in another state."}}, "run_times": {"relaxation_and_ground_state": ["The learned potential PET-MAD, first guess at the structure, which DFT may not use (18 atoms): 14 s on 4 vCPUs (Intel Xeon).", "Our DFT code, r²SCAN+rVV10 single point, 2 runs (18 atoms): 13 s (54 k-points, light settings) and 42 s (16 k-points, spin-polarised) on 4 vCPUs.", "Our DFT code, r²SCAN+rVV10 single point, 7 runs (18 atoms, 54 k-points, spin-polarised, light settings): 15 to 49 s each on 16 vCPUs, summing to 3.3 min.", "Our DFT code, r²SCAN+rVV10 relaxation, 2 runs (18 atoms): 19 s (175 k-points, 2 steps) and 23 s (54 k-points, 6 steps) on 16 vCPUs (Intel Xeon).", "Our DFT code, r²SCAN+rVV10 single point with band energies (18 atoms, 72 k-points, bands at 60 k-points): 35 s on 16 vCPUs (Intel Xeon).", "Our DFT code, r²SCAN+rVV10 single point with density of states (18 atoms, 36 k-points, 288-point k-mesh for the density of states): 56 s on 16 vCPUs (Intel Xeon).", "Our DFT code, r²SCAN+rVV10+SOC single point with density of states (18 atoms, 36 k-points, 288-point k-mesh for the density of states): 51 s on 16 vCPUs (Intel Xeon).", "Together these used 1.8 vCPU-hours."]}}